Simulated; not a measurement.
{"formula": "HgSn2Br4", "space_group": "Cc", "property": "electric field gradients and quadrupole couplings", "method": {"name": "r²SCAN+rVV10", "program": "dft", "known_error": "These runs use's own PAW data, which differ from the ground state's."}, "notes": ["The gradients are for atoms at rest. Vzz is the tensor's principal value of largest size. A coupling is the size of eQVzz/h, for the isotope's tabulated quadrupole moment Q (Stone, IAEA, INDC(NDS)-0833, 2021). A site's number counts its element's sites in the structure's order.", "Spin–orbit coupling is left out, which can move the gradients at and beside Hg and Sn. In our tests it moved some heavy elements' by next to nothing, and Bi's in Bi₂Se₃ by over half.", "We haven't compared a gradient at Hg with measurement, so the known error doesn't cover it.", "The remaining notes are on the crystal's structure and ground state.", "The gap of a halide in r²SCAN+rVV10 is typically 25 to 35% too narrow, by our tests."], "caution": "Some of these results are doubtful; see the notes after them.", "structure": {"cell": {"a": 11.047, "b": 11.584, "c": 8.192, "beta": 113.98}, "sites": [["Hg", "4a", 0, 0.03, 0], ["Sn", "4a", -0.0111, 0.4843, 0.2233], ["Sn", "4a", 0.3528, 0.3181, 0.9051], ["Br", "4a", -0.0093, 0.2549, 0.7532], ["Br", "4a", 0.0507, 0.237, 0.2872], ["Br", "4a", 0.2007, 0.4891, 0.0746], ["Br", "4a", 0.2828, 0.0432, 0.8471]], "relaxed_in": "r²SCAN+rVV10", "starting_structure": "a calculated one from the Alexandria database"}, "values": {"sites": {"Hg": {"Vzz_1e21_V_per_m2": 4.11, "asymmetry": 0.87, "Vzz_axis": "at 69° to its shortest bond (to Sn)", "isotope": "201Hg", "quadrupole_coupling_size_MHz": 38.5, "highest_NQR_line_MHz": 21.5}, "Sn1": {"Vzz_1e21_V_per_m2": 2.64, "asymmetry": 0.69}, "Sn2": {"Vzz_1e21_V_per_m2": -8.22, "asymmetry": 0.37}, "Br1": {"Vzz_1e21_V_per_m2": -17.9, "asymmetry": 0.8, "isotope": "79Br", "quadrupole_coupling_size_MHz": 134, "highest_NQR_line_MHz": 73.6}, "Br2": {"Vzz_1e21_V_per_m2": -15.4, "asymmetry": 0.53, "isotope": "79Br", "quadrupole_coupling_size_MHz": 115, "highest_NQR_line_MHz": 60.2}, "Br3": {"Vzz_1e21_V_per_m2": -14.8, "asymmetry": 0.36, "isotope": "79Br", "quadrupole_coupling_size_MHz": 111, "highest_NQR_line_MHz": 56.6}, "Br4": {"Vzz_1e21_V_per_m2": 8.73, "asymmetry": 0.56, "isotope": "79Br", "quadrupole_coupling_size_MHz": 65.1, "highest_NQR_line_MHz": 34.2}}}, "ground_state": {"method": "r²SCAN+rVV10", "program": "dft", "energy_above_hull_meV_per_atom": 81, "magnetic_order": "none"}, "notes_on_the_results": {"notes": ["Where the asymmetry is near 1, Vzz's sign and axis say little.", "The remaining notes are on the crystal's structure and ground state.", "The crystal's strongest bonds, judged by their lengths, formed chains before its relaxation, and now form a three-dimensional network."]}, "run_times": {"this_property": ["r²SCAN+rVV10 single point with electric field gradients (14 atoms, 100 k-points): 31 s on 4 vCPUs (Intel Xeon)."]}}